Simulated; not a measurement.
{"formula": "Cu2O", "space_group": "Imma", "property": "relaxed structure and formation energy", "method": {"name": "r²SCAN", "program": "dft", "known_error": "On oxides and halides in our tests, it missed measured formation enthalpies by 0.07 eV per atom and volumes by 1% on average. Its competing phases and elements may have used one too. Put on one zero, their energies agreed within 0.13 meV per atom in nine of ten, but about one magnetic run in fifty ended in another state."}, "notes": ["The hull is built from a list of measured and predicted phases of these elements, in the same method. Most of those were relaxed by a learned potential and then loosely by DFT, which in a few left the potential's cell as it was.", "In our tests the cohesive energies of 22 transition metals missed by 0.4 eV per atom on average, and a compound carries its elements' errors in proportion.", "A label such as Cu1 counts that element's sites, in the structure's order.", "The formation energy is relative to fcc Cu and O₂ molecules.", "r²SCAN binds monovalent Cu in oxides too weakly against divalent Cu and the metal, by about 0.1 eV for each Cu atom in our test against measurement. So it makes Cu₂O unstable against CuO and Cu, though the real one is stable.", "r²SCAN puts Cu's and Ag's filled d levels too high, so such a compound's gap is typically 0.8 to 1.5 eV too narrow, and can close."], "caution": "Some of these results are doubtful; see the notes after them.", "structure": {"cell": {"a": 6.645, "b": 7.445, "c": 3.163}, "sites": [["Cu", "4a", 0, 0, 0], ["Cu", "4c", 0.25, 0.25, 0.25], ["O", "4e", 0, 0.25, 0.993]], "relaxed_in": "r²SCAN", "before_relaxation": {"source": "a calculated one from the Open Quantum Materials Database", "space_group": "Pnma", "cell": {"a": 6.478, "b": 7.476, "c": 3.195}, "sites": [["Cu", "4a", 0, 0, 0], ["Cu", "4c", 0.2448, 0.25, 0.2571], ["O", "4c", 0.4964, 0.25, 0.5384]]}}, "values": {"formation_energy_eV_per_atom": -0.366, "energy_above_hull_meV_per_atom": 148, "cohesive_energy_eV_per_atom": 3.91, "band_gap_eV": 0.0, "states_at_fermi_level_per_eV_per_atom": 0.005, "unenhanced_sommerfeld_coefficient_mJ_per_K2_per_mol_of_atoms": 0.011, "density_g_per_cm3": 6.07, "volume_Å3_per_atom": 13.04, "magnetic_order": "none", "dimensions_of_bonding": 3, "is_polar": false, "nearest_neighbours_Å": {"Cu–O": 1.85}, "neighbours": {"Cu1": "2 O at 1.86 Å (180° apart) and 4 Cu at 2.62 Å", "Cu2": "2 O at 1.85 Å (180° apart) and 4 Cu at 2.62 Å", "O": "4 Cu (2 at 1.85 and 2 at 1.86 Å)"}, "lowest_mixture_of_other_formulas": [{"formula": "CuO", "space_group": "C2/c", "share_of_atoms": 0.667, "formation_energy_eV_per_atom": -0.771, "structure_is_from": "the Materials Project"}, {"formula": "Cu", "share_of_atoms": 0.333}], "energy_above_that_mixture_meV_per_atom": 148}, "measured": ["Measured on Cu2O (Pn-3m): band gap 2.02 eV.", "Measured on Cu2O (cuprite, Pn-3m): band gap 2.17 eV.", "Measured on Cu2O (Pn-3m): band gap 2.17 eV (0 K).", "Measured on Cu2O (Pn-3m): cohesive energy 3.8 eV per atom (heat of atomization of crystalline solid).", "Measured on Cu2O (Pn-3m): cohesive energy 3.77 eV per atom (heats of formation).", "Measured on Cu2O (Pn-3m): cohesive energy 1094.4 kJ/mol (standard enthalpy of atomisation at 298 K).", "Measured on Cu2O (Pn-3m): density 6 g/cm³ (293 to 298 K).", "Measured on Cu2O (cubic, Pn-3m): density 6 g/cm³.", "Measured on Cu2O (Pn-3m): formation enthalpy -169 kJ/mol (298 K).", "Measured on Cu2O (cuprite, Pn-3m): formation enthalpy -168.6 kJ/mol (298 K).", "Measured on Cu2O (cubic, Pn-3m): formation enthalpy -166.7 kJ/mol (298 K).", "Measured on Cu2O (Pn-3m): volume 12.96 Å³/atom (diffraction).", "Measured on Cu2O (Pn-3m): volume 12.97 Å³/atom (diffraction)."], "notes_on_the_results": {"notes": ["DFT reaches this structure both by itself and after a learned potential has taken the relaxation's first steps. No distortion of lower symmetry was looked for, except any that an order of spins or orbitals brings, so the crystal may be unstable against one.", "The states at the Fermi level are averaged over about 0.1 eV. The mesh of k-points doesn't resolve so few, so they and the Sommerfeld coefficient are only rough.", "The crystal's relaxation began in space group Pnma with 12 atoms in the primitive cell, and ended within 0.03 Å of the higher symmetry of space group Imma.", "Another structure of this formula, a measured one (COD 9007497) in space group Pn-3m, lies 122 meV per atom below the crystal. That structure has a formation energy of −0.487 eV per atom and 12.7 Å³ per atom, and is listed with 6 atoms in its primitive cell. On its own mesh of k-points, that structure's gap is 0.8 eV in r²SCAN (a full calculation, which looks between those k-points, may find it up to 1 eV narrower, or closed).", "No lower state came from starting with parallel spins.", "Any gap is under 0.05 eV, as the valence and conduction bands touch or nearly do. They are at most 0.01 eV apart."]}, "run_times": {"relaxation_and_ground_state": ["The learned potential PET-MAD, first guess at the structure, which DFT may not use (12 atoms): 11 s on 4 vCPUs (AMD EPYC).", "r²SCAN single point, 11 runs: from 5 s (6 atoms, 135 k-points, spin-polarised) to 21 s (12 atoms, 550 k-points) on 4 vCPUs (AMD EPYC), summing to 2.0 min.", "r²SCAN relaxation, 3 runs: from 8 s (6 atoms, 540 k-points, 2 steps) to 28 s (12 atoms, 108 k-points, 8 steps) on 4 vCPUs (AMD EPYC), summing to 57 s.", "r²SCAN relaxation (12 atoms, 270 k-points, 6 steps): 8 s on 16 vCPUs (AMD EPYC).", "r²SCAN single point with band energies, 2 runs (6 atoms, 640 k-points): 9 s (bands at 464 k-points) and 14 s (bands at 1,493 k-points) on 16 vCPUs (AMD EPYC).", "r²SCAN single point with band energies (6 atoms, 640 k-points, bands at 12 k-points): 7 s on 4 vCPUs (AMD EPYC).", "Together these used 21 vCPU-minutes."]}}